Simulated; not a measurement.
{"formula": "BaSn2F11", "space_group": "Cmmm", "property": "magnetic ground state among collinear orders", "method": {"name": "r²SCAN", "program": "dft", "known_error": "On insulators without a U in our tests, it told rightly whether a magnet has a net moment or is an antiferromagnet in 124 of 135, missed measured ordered moments by 0.4 μB on average, and gave an order to 9 of 22 that really have none. Its competing phases and elements may have used any of our builds. Put on one zero, their energies agreed within 0.13 meV per atom in nine of ten, but about one magnetic run in fifty ended in another state."}, "notes": ["The moments are spins alone, and a site's is that within a sphere whose radius is about 0.4 of its atom's shortest bond.", "A label such as F1 counts that element's sites, in the structure's order.", "The values with spin–orbit coupling rest on a further run, with no atom moved and the spins started along c. All the others leave it out.", "Where the moments lie on non-metals, the gap in r²SCAN can be far narrower than a hybrid functional's."], "caution": "Some of these results are doubtful; see the notes after them.", "values": {"magnetic_order": "ferromagnetic", "kind_of_order_is_decided_in_this_method": false, "net_moment_μB_per_formula_unit": 1.0, "magnetisation_T": 0.044, "site_moments_μB": {"F1": 0.87, "F2": 0.05}, "with_spin_orbit": {"sizes_of_spin_moments_μB": {"F": {"from": 0.0, "to": 0.87}}, "net_spin_moment_μB_per_formula_unit": 1.0}, "without_it_on_the_same_k_points": {"sizes_of_spin_moments_μB": {"F": {"from": 0.0, "to": 0.87}}, "net_spin_moment_μB_per_formula_unit": 1.0}}, "structure": {"cell": {"a": 7.845, "b": 11.577, "c": 5.826}, "sites": [["Ba", "2a", 0, 0, 0], ["Sn", "4f", 0.25, 0.25, 0.5], ["F", "2c", 0.5, 0, 0.5], ["F", "4j", 0, 0.3054, 0.5], ["F", "16r", 0.1906, 0.1382, 0.2654]], "relaxed_in": "r²SCAN", "starting_structure": "a calculated one from the Alexandria database"}, "ground_state": {"method": "r²SCAN", "program": "dft", "energy_above_hull_meV_per_atom": 51}, "notes_on_the_results": {"notes": ["The lowest orders that were compared lie within 1 meV per magnetic atom of each other, so in this method the crystal would order only below about 10 K, if at all, unless other pairs of spins couple more strongly.", "The crystal's relaxation moved far from the starting structure.", "The crystal's relaxation began in space group Ibam with 28 atoms in the primitive cell, and ended within 0.03 Å of the higher symmetry of space group Cmmm.", "The magnetic order is undecided, since the lowest states are too close to rank with confidence. One of them has opposed spins and no net moment, and the values are for another.", "This is the lowest state found from 13 collinear starts. With the two compared states relaxed and with the full k-points, the best other state, in which the share of F1–F1 pairs that are opposed is all at 5.83 Å and none at 6.99 Å, lies within 0.1 meV per magnetic atom of it. The atoms that count as magnetic here are 1/11 of the F."]}}